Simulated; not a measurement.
{"formula": "Ga2TeSeS", "space_group": "Cc", "property": "electric field gradients and quadrupole couplings", "method": {"name": "r²SCAN+rVV10", "program": "dft", "known_error": "In our tests on 74 crystals, 83 quadrupole couplings of various elements lay typically 10% from the measured ones, and within 25% four times in five, though small ones can be far off."}, "notes": ["The gradients are for atoms at rest. Vzz is the tensor's principal value of largest size. A coupling is the size of eQVzz/h, for the isotope's tabulated quadrupole moment Q (Stone, IAEA, INDC(NDS)-0833, 2021). A site's number counts its element's sites in the structure's order.", "Spin–orbit coupling is left out, which can move the gradients at and beside Te. In our tests it moved some heavy elements' by next to nothing, and Bi's in Bi₂Se₃ by over half.", "The remaining notes are on the crystal's structure and ground state.", "The gap in r²SCAN+rVV10 is typically 20 to 30% too narrow, by our tests."], "structure": {"cell": {"a": 12.01, "b": 6.633, "c": 7.419, "beta": 119.69}, "sites": [["Ga", "4a", 0, 0.0763, 0], ["Ga", "4a", 0.1477, 0.413, 0.4764], ["Te", "4a", 0.3552, 0.3641, 0.0977], ["Se", "4a", 0.1977, 0.0878, 0.6147], ["S", "4a", 0.031, 0.4132, 0.111]], "relaxed_in": "r²SCAN+rVV10", "starting_structure": "a calculated one from the Open Quantum Materials Database"}, "values": {"sites": {"Ga1": {"Vzz_1e21_V_per_m2": -4.2, "asymmetry": 0.62, "Vzz_axis": "towards a neighbouring Se", "isotope": "69Ga", "quadrupole_coupling_size_MHz": 17.4, "highest_NQR_line_MHz": 9.24}, "Ga2": {"Vzz_1e21_V_per_m2": -5.01, "asymmetry": 0.46, "Vzz_axis": "at 13° to its shortest bond (to Se)", "isotope": "69Ga", "quadrupole_coupling_size_MHz": 20.7, "highest_NQR_line_MHz": 10.7}, "Te": {"Vzz_1e21_V_per_m2": -23.5, "asymmetry": 0.49}, "Se": {"Vzz_1e21_V_per_m2": -32.9, "asymmetry": 0.48}, "S": {"Vzz_1e21_V_per_m2": -11.1, "asymmetry": 0.15, "isotope": "33S", "quadrupole_coupling_size_MHz": 18.6, "highest_NQR_line_MHz": 9.35}}}, "ground_state": {"method": "r²SCAN+rVV10", "program": "dft", "energy_above_hull_meV_per_atom": 52, "magnetic_order": "none"}, "notes_on_the_results": {"notes": ["By Löwdin's projections, Ga1's p orbital along the axis of Vzz holds 0.62 electrons, and the two across it 0.59 each on average; Ga2's p orbital along the axis of Vzz holds 0.60 electrons, and the two across it 0.56 each on average. These counts move charge from anions to cations, so they compare only between sites with like neighbours, and to about 0.03 electron. In our tests an imbalance of under 0.2 electron followed the gradient poorly."]}, "run_times": {"this_property": ["r²SCAN+rVV10 single point with electric field gradients (10 atoms, 144 k-points): 60 s on 4 vCPUs (Intel Xeon).", "r²SCAN+rVV10 single point (10 atoms, 144 k-points): 70 s on 4 vCPUs (Intel Xeon).", "Together these used 8.7 vCPU-minutes."]}}